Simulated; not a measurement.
{"material": "amorphous SiO₂/largely crystalline HfO₂ with an oxide layer of 50% Be and 50% La, at 3.6×10¹⁴ cations/cm²", "family": "thinner and thicker dipole layers between amorphous silica and largely crystalline hafnia", "design": {"dopant": "La", "codopant": "Be", "share": 50, "cations": 4}, "added_cations_1e14_per_cm2": {"Be": 1.81, "La": 1.81}, "method": "Learned potentials made this structure. NEP89 quenched the two films, and PET-MAD relaxed them, and then, with every mass set to 25 u, melted the middle of the stack at 5000 K, held it at 3200 K for 4.5 ps, cooled it to 1400 K in 9 ps and then to 100 K, and relaxed it. r²SCAN at 500 eV (PAW, Γ point, dipole correction) then relaxed it for up to 12 steps, towards 0.12 eV/Å. Atoms tagged 0 stayed where the potentials put them, and those tagged 2 moved as one body. The undoped stacks' and crystalline oxides' values were calculated beforehand in the DFT code, with the same PAW files. A threshold shift is the vacuum step of a blank, which is the same stack with a layer of HfO₂, less this stack's. The blank's layer has as many cations as this one. What HSE06 adds to the blank is taken from a blank with eight. No cell was tested for whether bonds still join the silica to the hafnia.", "check_against_measurements": "At this dose the method failed its check. With La, Al and Y, mean shifts from the blank were 0.165 V off, where predicting no shift gives 0.166, though the three came out in the measured order. From the stack with no layer, which wasn't the check's zero, they were 0.05 V off. The measured values were interpolated or scaled from other doses, and the other elements and quantities are unchecked at this one. No measured shift was compared for Be. Measured with La alone, in other stacks: −55 mV for each 10¹⁴/cm² (Suarez-Segovia et al., IEEE Electron Device Letters), and −0.35 V from a cap of unknown dose (Sato et al., VLSI Symposium 2008).", "limits": "There is no silicon channel, gate metal or fixed charge, and the layer was put at the interface by hand. The potentials have no explicit long-range electrostatics. PET-MAD's energies favour large dipoles more than r²SCAN's do, so it probably exaggerates differences between layers. The slab's free faces can set its gap. The melt's height is fixed by an assumed volume for each oxide, which the added thickness mostly repeats.", "note": "This is one small glass. Its step scatters from glass to glass by 0.6 to 1.2 V, depending on the layer, so only the mean of many is a prediction. A state's shares are as the DFT code divides it among the atoms, and another division would give other shares.", "zero_of_the_shifts": "The blank only adds HfO₂ to HfO₂, which should shift nothing, yet its vacuum step lies 0.21 ± 0.05 V from that of the stack with no layer, for an unknown cause. So the zero of these shifts is unsure by about that much, and those from the blank were mostly more negative than the measured ones.", "threshold_shift_of_all_cells_V": {"mean": -0.301, "standard_error": 0.077, "cells": 127, "mean_from_the_stack_with_no_layer": -0.089}, "r2SCAN": {"vacuum_step_hafnia_less_silica_eV": -0.897, "slab_gap_eV": 4.073, "highest_filled_state_shares": {"Si": 0.0, "O": 0.95, "Hf": 0.05, "La": 0.0, "Be": 0.0}, "lowest_empty_state_shares": {"Si": 0.03, "O": 0.49, "Hf": 0.41, "La": 0.07, "Be": 0.0}, "threshold_shift_V": -1.039, "largest_force_left_eV_per_angstrom": 0.1, "dopants": {"Be": {"effective_coordination_number": 2.89, "oxygen_bond_angstrom": 1.552, "share_of_its_oxygens_on_Si": 0.8, "share_of_its_oxygens_on_Hf": 0.2}, "La": {"effective_coordination_number": 6.28, "oxygen_bond_angstrom": 2.511, "share_of_its_oxygens_on_Si": 0.57, "share_of_its_oxygens_on_Hf": 0.71}}, "Si_O_Si_bridges": 41, "oxygens_on_one_Si": 14, "O_O_bonds": 0}, "structure_from_the_learned_potentials": {"cell_angstrom": [10.5, 10.5, 27.0], "elements": "Si O O O O Si Si O O O Si O Si O O Si Si O Si Si O O O O O O O Si O O Si O O O O O O O Si O Si Si O O Si O Si O O O O Si O O O O Si O O O Si O O Si O O Si O O Si Si Si O Hf Hf O O O O O O O O Hf O Hf O O O O O Hf O Hf O Hf O O O O O Hf Hf O O Hf Hf O O O O O Hf Hf O O O O Hf Hf O O O O Hf Hf O O O O Hf Hf O O Hf Hf O Hf Hf O O O Hf O O La O Be O O Be O La", "tags": "000001011011011100101010101100101100001101100101011011011110000110100100221222121111112221212121122121112212111222111122122112111222222112212211111111111", "positions_angstrom": [[2.89, 8.423, 5.584], [7.888, 6.806, 5.932], [8.286, 2.009, 6.911], [9.665, 8.575, 5.436], [4.387, 8.602, 5.009], [8.602, 6.104, 15.022], [6.776, 9.222, 8.466], [4.041, 2.989, 9.72], [10.199, 10.302, 16.784], [8.072, 8.752, 7.602], [9.922, 8.777, 11.287], [0.007, 5.163, 10.113], [1.938, 3.24, 6.651], [7.274, 0.015, 9.334], [6.003, 8.278, 12.042], [9.224, 6.055, 9.717], [1.843, 8.073, 8.125], [3.144, 2.26, 6.172], [5.782, 10.056, 15.296], [1.388, 6.0, 6.126], [6.401, 2.257, 10.311], [4.971, 0.527, 5.419], [0.306, 8.588, 12.661], [1.742, 9.541, 5.227], [8.028, 5.703, 10.786], [8.966, 5.626, 8.121], [9.663, 7.606, 10.178], [7.722, 5.381, 12.37], [0.643, 9.047, 7.584], [0.4, 2.81, 6.347], [10.466, 1.096, 9.994], [2.182, 4.626, 5.888], [4.343, 6.755, 10.96], [8.406, 6.471, 13.419], [7.006, 9.18, 5.174], [5.868, 2.868, 5.863], [1.496, 6.551, 7.658], [10.315, 5.756, 5.828], [2.914, 7.565, 11.016], [6.266, 8.077, 9.429], [8.16, 8.385, 6.008], [7.456, 1.062, 10.545], [7.497, 4.977, 15.394], [10.125, 0.452, 5.956], [8.85, 5.644, 6.497], [1.388, 1.892, 10.303], [0.329, 9.528, 6.046], [2.323, 8.161, 9.637], [4.987, 1.571, 7.923], [9.014, 1.569, 10.649], [1.712, 6.628, 11.607], [9.874, 1.693, 6.928], [0.062, 10.052, 10.502], [6.842, 0.461, 11.96], [2.157, 7.042, 5.149], [6.895, 9.502, 14.152], [6.977, 9.413, 12.502], [2.27, 4.254, 10.848], [8.541, 9.162, 12.095], [5.635, 9.435, 7.339], [4.702, 1.822, 6.33], [6.578, 3.609, 8.225], [3.113, 8.473, 7.201], [1.042, 5.158, 11.357], [8.303, 3.933, 12.89], [1.97, 3.516, 8.236], [2.411, 3.1, 9.742], [10.328, 1.296, 8.413], [8.047, 4.34, 6.033], [5.478, 2.657, 9.038], [7.188, 3.207, 6.755], [5.518, 9.542, 5.726], [3.539, 2.127, 20.164], [0.038, 0.657, 21.557], [0.164, 8.201, 17.313], [7.034, 2.126, 20.168], [5.284, 4.614, 21.933], [5.289, 7.055, 21.984], [6.921, 2.552, 16.34], [5.29, 9.864, 21.93], [2.104, 10.262, 14.156], [4.512, 9.216, 15.872], [10.455, 6.302, 17.65], [1.989, 8.356, 13.709], [5.166, 0.858, 14.565], [0.663, 4.648, 17.016], [0.035, 4.655, 19.976], [0.033, 7.378, 20.171], [0.044, 9.906, 19.972], [8.83, 8.484, 18.345], [1.791, 9.861, 21.927], [3.639, 9.559, 17.789], [3.536, 4.655, 19.978], [3.461, 2.263, 17.849], [0.036, 2.129, 20.17], [7.116, 8.091, 17.519], [3.346, 2.442, 15.935], [3.537, 7.376, 20.174], [8.784, 4.614, 21.932], [5.291, 8.56, 18.359], [7.041, 7.374, 20.165], [3.236, 4.53, 14.468], [10.17, 3.368, 14.104], [4.14, 2.999, 13.328], [1.791, 1.802, 21.98], [3.539, 0.656, 21.555], [6.238, 4.506, 16.892], [8.783, 7.059, 21.991], [4.83, 0.735, 17.921], [1.636, 3.194, 18.295], [10.445, 2.811, 16.324], [3.543, 9.901, 19.973], [7.037, 5.908, 21.56], [8.785, 3.244, 20.459], [5.374, 3.156, 18.301], [6.524, 6.274, 17.592], [1.926, 8.499, 18.218], [9.966, 5.173, 15.241], [7.036, 0.659, 21.559], [8.786, 8.494, 20.456], [2.206, 5.148, 16.024], [1.784, 4.611, 21.932], [8.791, 9.867, 21.924], [0.804, 8.159, 15.388], [3.131, 1.494, 14.244], [1.786, 8.492, 20.456], [6.893, 10.162, 16.564], [1.639, 2.866, 14.058], [4.922, 4.524, 15.497], [5.284, 1.807, 21.986], [5.286, 3.246, 20.458], [5.29, 8.492, 20.457], [1.78, 7.053, 21.986], [7.037, 9.904, 19.975], [0.032, 5.907, 21.562], [6.835, 1.403, 17.9], [2.206, 0.674, 17.797], [1.787, 3.244, 20.456], [3.534, 5.906, 21.563], [8.45, 7.515, 15.864], [8.785, 1.807, 21.986], [7.038, 4.652, 19.977], [0.133, 1.438, 17.801], [9.273, 1.598, 14.01], [3.585, 6.239, 13.522], [6.422, 2.933, 13.915], [8.746, 1.869, 18.375], [5.622, 7.695, 10.69], [0.391, 4.664, 12.704], [3.086, 8.747, 12.08], [4.773, 6.169, 12.454], [6.099, 5.324, 12.59], [9.553, 9.976, 14.559]]}, "structure_after_r2SCAN": {"cell_angstrom": [10.5, 10.5, 27.0], "elements": "Si O O O O Si Si O O O Si O Si O O Si Si O Si Si O O O O O O O Si O O Si O O O O O O O Si O Si Si O O Si O Si O O O O Si O O O O Si O O O Si O O Si O O Si O O Si Si Si O Hf Hf O O O O O O O O Hf O Hf O O O O O Hf O Hf O Hf O O O O O Hf Hf O O Hf Hf O O O O O Hf Hf O O O O Hf Hf O O O O Hf Hf O O O O Hf Hf O O Hf Hf O Hf Hf O O O Hf O O La O Be O O Be O La", "tags": "000001011011011100101010101100101100001101100101011011011110000110100100221222121111112221212121122121112212111222111122122112111222222112212211111111111", "positions_angstrom": [[2.89, 8.423, 5.584], [7.888, 6.806, 5.932], [8.286, 2.009, 6.911], [9.665, 8.575, 5.436], [4.387, 8.602, 5.009], [8.383, 5.929, 14.8], [6.776, 9.222, 8.466], [4.044, 2.994, 9.717], [10.099, 10.11, 16.584], [8.072, 8.752, 7.602], [9.872, 8.738, 11.165], [-0.138, 5.077, 10.3], [1.938, 3.24, 6.651], [7.265, 0.025, 9.31], [5.9, 8.284, 11.914], [9.182, 6.02, 9.702], [1.843, 8.073, 8.125], [3.144, 2.26, 6.172], [5.708, 9.898, 15.095], [1.388, 6.0, 6.126], [6.41, 2.268, 10.304], [4.971, 0.527, 5.419], [0.186, 8.492, 12.552], [1.742, 9.541, 5.227], [7.883, 5.696, 10.625], [8.966, 5.626, 8.121], [9.663, 7.564, 10.062], [7.618, 5.25, 12.18], [0.643, 9.047, 7.584], [0.4, 2.81, 6.347], [10.474, 1.082, 9.984], [2.182, 4.626, 5.888], [4.291, 6.697, 10.827], [8.311, 6.345, 13.199], [7.006, 9.18, 5.174], [5.868, 2.868, 5.863], [1.496, 6.551, 7.658], [10.315, 5.756, 5.828], [2.904, 7.559, 10.973], [6.282, 8.036, 9.375], [8.16, 8.385, 6.008], [7.462, 1.064, 10.521], [7.164, 4.886, 15.017], [10.125, 0.452, 5.956], [8.85, 5.644, 6.497], [1.394, 1.884, 10.3], [0.329, 9.528, 6.046], [2.322, 8.217, 9.625], [4.987, 1.571, 7.923], [9.02, 1.553, 10.634], [1.64, 6.662, 11.52], [9.874, 1.693, 6.928], [0.062, 10.028, 10.444], [6.796, 0.458, 11.905], [2.157, 7.042, 5.149], [6.879, 9.386, 14.0], [6.917, 9.375, 12.361], [2.253, 4.291, 10.79], [8.452, 9.127, 11.872], [5.635, 9.435, 7.339], [4.702, 1.822, 6.33], [6.578, 3.609, 8.225], [3.113, 8.473, 7.201], [1.04, 5.147, 11.407], [8.274, 3.819, 12.64], [1.97, 3.516, 8.236], [2.412, 3.096, 9.738], [10.328, 1.296, 8.413], [8.047, 4.34, 6.033], [5.479, 2.663, 9.034], [7.188, 3.207, 6.755], [5.518, 9.542, 5.726], [3.426, 1.961, 19.88], [-0.075, 0.491, 21.273], [0.042, 8.017, 17.134], [6.922, 1.96, 19.884], [5.171, 4.448, 21.65], [5.177, 6.889, 21.7], [6.791, 2.459, 16.051], [5.178, 9.698, 21.646], [1.941, 9.953, 14.137], [4.482, 8.975, 15.625], [10.307, 6.126, 17.42], [1.849, 8.056, 13.595], [5.048, 0.667, 14.347], [0.468, 4.459, 16.8], [-0.077, 4.488, 19.692], [-0.08, 7.212, 19.887], [-0.069, 9.74, 19.688], [8.689, 8.294, 18.085], [1.678, 9.695, 21.644], [3.528, 9.397, 17.514], [3.423, 4.489, 19.694], [3.32, 2.094, 17.538], [-0.076, 1.963, 19.886], [6.962, 7.889, 17.28], [3.084, 2.161, 15.622], [3.424, 7.21, 19.89], [8.672, 4.448, 21.648], [5.151, 8.392, 18.103], [6.928, 7.208, 19.881], [2.913, 4.237, 14.079], [10.009, 3.117, 13.964], [3.924, 2.733, 13.022], [1.678, 1.636, 21.696], [3.426, 0.49, 21.271], [5.963, 4.358, 16.534], [8.67, 6.892, 21.707], [4.697, 0.581, 17.597], [1.502, 3.02, 18.021], [10.327, 2.588, 16.054], [3.43, 9.734, 19.689], [6.924, 5.742, 21.277], [8.672, 3.078, 20.175], [5.221, 2.999, 18.005], [6.335, 6.083, 17.308], [1.832, 8.311, 17.958], [9.659, 4.918, 15.111], [6.923, 0.493, 21.275], [8.673, 8.328, 20.172], [1.943, 4.854, 15.686], [1.671, 4.444, 21.648], [8.678, 9.701, 21.64], [0.632, 7.884, 15.209], [2.967, 1.174, 13.962], [1.673, 8.326, 20.172], [6.789, 10.048, 16.372], [1.366, 2.378, 13.703], [4.611, 4.247, 15.184], [5.172, 1.641, 21.702], [5.173, 3.08, 20.175], [5.177, 8.326, 20.173], [1.668, 6.887, 21.702], [6.924, 9.738, 19.692], [-0.081, 5.74, 21.278], [6.707, 1.302, 17.612], [2.079, 0.503, 17.602], [1.675, 3.078, 20.172], [3.421, 5.74, 21.28], [8.253, 7.331, 15.64], [8.672, 1.641, 21.702], [6.925, 4.486, 19.693], [0.031, 1.252, 17.585], [8.991, 1.448, 13.831], [3.46, 5.989, 13.284], [6.243, 2.762, 13.61], [8.631, 1.754, 18.098], [5.583, 7.628, 10.597], [0.703, 4.665, 12.886], [3.069, 8.679, 12.094], [4.653, 5.946, 12.266], [5.993, 5.136, 12.357], [9.49, 9.83, 14.389]]}, "run_times": ["melt and quench of 2 cells with the learned potential PET-MAD, 64 runs (153 atoms): 1,815 to 4,744 s each on 4 vCPUs (AMD EPYC, Intel Xeon).", "r²SCAN relaxation, 127 runs (153 atoms): 96 to 649 s each on 16 vCPUs (AMD EPYC, Intel Xeon).", "HSE06 single point, 4 runs (153 atoms): 370 to 755 s each on 16 vCPUs (AMD EPYC, Intel Xeon)."]}